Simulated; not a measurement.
{"formula": "Sr3Lu4O9", "space_group": "R3", "property": "spontaneous polarisation and its reversal", "method": {"name": "r²SCAN, by the Berry phase along a path from a relaxed non-polar structure, at 0 K", "program": "The DFT code, with our own scripts for that structure, the path, the branch and the barrier", "known_error": "In our tests on 22 ferroelectric phases, the polarisation at 0 K was typically 28% from the one measured at finite temperature and usually too high, by half or more in all five with barriers under 5 meV per atom. At worst it was 6.6 times the measured one in SrBi₂Ta₂O₉ and 3.5 times in Sn₂P₂S₆, or 1.9 and 2.3 times other published values, which we took up only after seeing those misses. No measurement tests the barrier or the field."}, "notes": ["The polarisation is the change from the reference, a non-polar structure halfway to the reversed crystal, on the one branch that the Berry phase follows over 6 points of a path from there to the crystal, which are interpolated and not relaxed. It is the charge that this route carries, and one that moves other atoms, or turns whole molecules, can give another size or the opposite sign.", "The reference was relaxed with its symmetry held, and is given with its own axes, origin and order of sites.", "The shifts of the crystal's sites run from the reference to the crystal, and are measured from the mean of the O atoms.", "The reference is the top of the path. Another route could be easier.", "The ideal field comes from the path's steepest slope of the energy against the polarisation, with the whole crystal turning over at once. Real crystals switch at far lower fields, by moving the walls between domains, if they don't break down first.", "Of three far references that were found, DFT was given only the one that a learned potential, PET-OMat, chose after relaxing each itself. No value here is the potential's.", "The remaining notes are on the crystal's structure and ground state.", "The gap in r²SCAN is typically 20 to 30% too narrow, by our tests."], "caution": "Some of these results are doubtful; see the notes after them.", "values": {"spontaneous_polarisation_μC_per_cm2": 13.5, "switching_barrier_upper_bound_meV_per_atom": 24.2, "polar_well_depth_upper_bound_meV_per_atom": 15.2, "ideal_switching_field_upper_bound_MV_per_cm": 29.0, "its_components_along_the_axes_μC_per_cm2": {"c": -13.5}, "quanta_between_branches_μC_per_cm2": {"c": 162}, "shifts_along_the_polarisation_Å": {"Sr1": 0.05, "Sr2": 0.1, "Sr3": 0.5, "Lu1": 0.08, "Lu2": 0.06, "Lu3": 0.03, "Lu4": 0.0, "O1": -0.04, "O2": -0.03, "O3": 0.07}, "reference_band_gap_eV": 3.61, "reference_energy_above_the_crystal_meV_per_atom": 24.2, "reference_structure": {"space_group": "R-3", "cell": {"a": 5.873, "c": 24.723}, "sites": [["Sr", "3a", 0, 0, 0], ["Sr", "6c", 0, 0, 0.4139], ["Lu", "6c", 0, 0, 0.1562], ["Lu", "6c", 0, 0, 0.2803], ["O", "9e", 0.5, 0, 0], ["O", "18f", 0.0149, 0.4125, 0.4454]]}}, "structure": {"cell": {"a": 5.862, "c": 24.71}, "sites": [["Sr", "3a", 0, 0, 0], ["Sr", "3a", 0, 0, 0.1704], ["Sr", "3a", 0, 0, 0.568], ["Lu", "3a", 0, 0, 0.3047], ["Lu", "3a", 0, 0, 0.4296], ["Lu", "3a", 0, 0, 0.743], ["Lu", "3a", 0, 0, 0.8685], ["O", "9b", 0.0218, 0.6133, 0.0351], ["O", "9b", 0.0821, 0.3449, 0.4775], ["O", "9b", 0.0875, 0.7491, 0.9188]], "relaxed_in": "r²SCAN", "starting_structure": "a guess, made by putting other elements into another crystal's structure, and relaxing or resizing it with learned potentials"}, "ground_state": {"method": "r²SCAN", "program": "dft", "energy_above_hull_meV_per_atom": 53, "magnetic_order": "none"}, "notes_on_the_results": {"notes": ["The path has a gap at every point that was calculated.", "Another reference, in space group R32, lies 15.2 meV per atom above the crystal, so the polar well is at most that deep. Its unrelaxed path's barrier is 47.4 meV per atom. It gives the same polarisation.", "The search went on to far references, which take a large shear, or a shift of over 1.2 Å for some atom or 0.56 Å as a root mean square. Their paths' values are printed only for comparison, since a real crystal may well not switch by so long a route.", "A far one, in space group R32, lies 125 meV per atom above the crystal. Its unrelaxed path's barrier is 828 meV per atom, and it carries 148 μC/cm²."]}, "run_times": {"this_property": ["r²SCAN relaxation (16 atoms, 49 k-points, 6 steps): 7 s on 16 vCPUs (AMD EPYC).", "r²SCAN relaxation, 3 runs (16 atoms): from 12 s (32 k-points, 2 steps) to 62 s (49 k-points, 19 steps) on 4 vCPUs (AMD EPYC), summing to 98 s.", "r²SCAN single point, 3 runs (16 atoms, 196 k-points): 17 to 28 s each on 4 vCPUs (AMD EPYC), summing to 72 s.", "r²SCAN single point with band energies, 6 runs (16 atoms): from 9 s (49 k-points, bands at 3 k-points) to 33 s (32 k-points, bands at 40 k-points) on 4 vCPUs (AMD EPYC), summing to 2.0 min.", "r²SCAN single point with band energies (16 atoms, 49 k-points, bands at 50 k-points): 8 s on 16 vCPUs (AMD EPYC).", "r²SCAN single point with Berry-phase polarisation, 21 runs (16 atoms, 5×5×5 k-mesh): 51 to 85 s each on 4 vCPUs (AMD EPYC), summing to 26 min.", "The learned potential PET-OMat, screening of polarisation-switching paths (16 atoms, 3 paths): 16 s on 4 vCPUs (AMD EPYC).", "Together these used 2.1 vCPU-hours."]}}